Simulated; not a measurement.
{"formula": "BaAg2CuV2O8", "space_group": "P-1", "property": "vacancy", "of": {"defect": "O vacancy", "site": ["O", "2i", 0.2692, 0.1498, 0.1071], "charge": 0}, "method": {"name": "r²SCAN supercell, relaxed in a fixed cell", "program": "dft", "known_error": "In 25 pure metals the vacancy's energy was 0.3 eV from the measured one on average and up to 1.1 eV off, and O's in twelve oxides 0.8 eV and up to 1.9; no alloy or metallic compound was checked, and of magnetic compounds only two oxides, whose O vacancies were 0.3 and 0.9 eV too high."}, "notes": ["It is in an antiferromagnetic supercell of 112 atoms that repeats every 10.8 Å.", "In the compound the chemical potential of O is at most its element's, and wherever it is lower, the vacancy costs less by as much.", "This functional tends to spread electrons that may really be localised, with a distortion and a deep level, and no starting structure was made to localise a single one.", "Only the neutral defect was calculated, though in a crystal with a gap a charged one may cost less.", "An element's sites are numbered in the order in which the structure lists them.", "The remaining notes are on the crystal's structure and ground state.", "r²SCAN binds monovalent Cu in oxides too weakly against divalent Cu and the metal, by about 0.1 eV for each Cu atom in our test against measurement. So it makes Cu₂O unstable against CuO and Cu, though the real one is stable.", "r²SCAN can choose the wrong magnetic order, or give one to a crystal that really has none."], "caution": "The crystal's structure or ground state is in some doubt; see the notes after the results.", "structure": {"cell": {"a": 5.396, "b": 5.629, "c": 14.25, "alpha": 95.94, "beta": 90.85, "gamma": 117.09}, "sites": [["Ag", "2i", 0.2887, 0.5939, 0.0906], ["Ag", "2i", 0.3328, 0.6789, 0.5906], ["Ba", "2i", 0.0527, 0.0715, 0.7521], ["Cu", "1a", 0, 0, 0], ["Cu", "1b", 0, 0, 0.5], ["V", "2i", 0.3344, 0.6741, 0.3723], ["V", "2i", 0.3713, 0.7428, 0.875], ["O", "2i", 0.0746, 0.7512, 0.4153], ["O", "2i", 0.1831, 0.4551, 0.9242], ["O", "2i", 0.2586, 0.3542, 0.3902], ["O", "2i", 0.2811, 0.992, 0.9171], ["O", "2i", 0.2692, 0.1498, 0.1071], ["O", "2i", 0.2848, 0.6697, 0.7583], ["O", "2i", 0.3344, 0.0931, 0.5786], ["O", "2i", 0.3484, 0.7085, 0.2558]], "relaxed_in": "r²SCAN", "starting_structure": "a calculated one from the Materials Project"}, "values": {"formation_energy_with_its_atom_put_in_its_element_eV": 2.94, "the_same_with_no_atom_moved_eV": 4.37, "element_as": "O₂ molecules", "change_of_net_moment_muB": null}, "ground_state": {"method": "r²SCAN", "program": "dft", "energy_above_hull_meV_per_atom": 13, "magnetic_order": "antiferromagnetic"}, "notes_on_the_results": {"notes": ["Of the sites that DFT relaxed, the cheapest is O5.", "Relaxing moves the nearest atoms: 1 V by 0.19 Å inwards; 1 Cu by 0.04 Å inwards. That counts only the distance from the site, and the whole move is up to 0.72 Å. The distances that shorten by 0.4 Å or more, to under 3.6 Å, are 1 O–V from 3.30 to 1.90 Å, 1 Ba–O from 3.72 to 2.67 Å, 1 Cu–V from 3.40 to 2.88 Å, 1 V–V from 4.13 to 3.27 Å, 1 Ag–O from 3.97 to 2.76 Å, 1 Cu–O from 4.69 to 3.10 Å and 9 more, which may include new bonds. Further out, 2 O move by 0.7 to 1.6 Å.", "It has a net moment of 0.76 μB. This cell's electrons don't divide between the spins in whole numbers, as a lone defect's would, so its moment is unsure. The crystal's gap in r²SCAN is 1.15 eV, and the vacancy leaves 2.0 electrons in it, about 0.5 eV above the valence band, and 1.0 electrons in the conduction band or near it. Electrons or holes crowd the band of so small a cell, and an estimate of that, 0.11 eV, has been taken off the energy. Even so, the vacancy's energy can lie 0.5 eV from a lone one's.", "A learned potential (PET-OMat) gave DFT its first guesses, and found no other low minimum by pushing the atoms around this vacancy. From the undistorted crystal, DFT reached the same energy. Also relaxed: O6, 0.11 eV higher (its largest move is V's 1.13 Å, its shortest new contact is O–V at 1.87 Å and its highest filled level lies about 0.9 eV above the valence band); O2, 0.69 eV higher (its largest move is Ag's 0.87 Å, its shortest new contact is Ag–V at 2.63 Å and its highest filled level lies about 0.6 eV above the valence band); O4, 1.06 eV higher (its largest move is Ag's 0.32 Å, its shortest new contact is Ag–O at 2.66 Å and its highest filled level lies about 0.9 eV above the valence band); O8, 1.10 eV higher. Further sites were relaxed only with that potential, which puts O7, O1 and O3 higher, though it can misrank them.", "The remaining notes are on the crystal's structure and ground state.", "Without a U, the gap in r²SCAN of a compound with moments on an open d shell can be several times too narrow."]}, "run_times": {"this_property": ["The learned potential PET-OMat, relaxations of a supercell with a vacancy (111 atoms, 8 defect positions): 7.4 min on 16 vCPUs (AMD EPYC).", "r²SCAN relaxation in a fixed cell, 12 runs (4 k-points, spin-polarised): from 81 s (111 atoms, 5 steps) to 5.7 min (111 atoms, 16 steps) on 16 vCPUs (AMD EPYC), summing to 36 min.", "r²SCAN relaxation in a fixed cell (111 atoms, 4 k-points, spin-polarised, 18 steps): 18 s on one H100 GPU.", "r²SCAN single point, 12 runs (spin-polarised): from 36 s (56 atoms, 36 k-points) to 4.5 min (111 atoms, 18 k-points) on 16 vCPUs, summing to 21 min.", "r²SCAN single point, 5 runs (spin-polarised): from 90 s (56 atoms, 8 k-points) to 8.2 min (111 atoms, 4 k-points) on 4 vCPUs (Intel Xeon), summing to 24 min.", "Together these used 19 vCPU-hours and 18 s of an H100.", "Its runs, timed or not, include those on the perfect crystal, but not any shared ones behind its element's energy."]}}